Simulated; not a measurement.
{"property": "adsorption energy beyond DFT", "adsorbate": "TiCl4", "adsorbate_name": "titanium tetrachloride", "adsorbate_formula": "Cl4Ti", "surface": "W(110), with half a layer of O in threefold hollows (2×1)", "series": ["Adsorption of compounds of Ti on W(110), with half a layer of O in threefold hollows (2×1), changing the ligands", "Adsorption of the compounds MCl4 on W(110), with half a layer of O in threefold hollows (2×1), changing the central atom M", "Adsorption of TiCl4 on metals with adsorbed O, changing the metal, with its usual cover of O"], "definition": "The energy of the slab with one adsorbate, less those of the relaxed clean slab and the free adsorbate, so that a negative one means binding. It has no zero-point, thermal or spin–orbit term.", "slab": "The slab was cut from the bulk crystal, with 4 atomic layers. The lowest 2 are held at the bulk's places. Its cell has 64 W and 8 O, and one adsorbate on one side, which is 0.88 per nm².", "structures": "A value beyond DFT is from single points on r²SCAN+rVV10's lattice and structures, and not at its own minimum. The structure with the adsorbate is the lowest found in which it stays whole, from poses that learned potentials proposed. Its Ti is bonded to 2 O of the surface; 1 of its Cl is bonded to 3 W of the surface; 1 of its Cl is bonded to 1 W of the surface.", "methods": {"RPA": "Exact exchange and the RPA's correlation on PBEsol's orbitals, with PAW, cutoffs of 570 eV for the orbitals and 200 eV for the response, and the DFT code's own corrections for that cutoff and for the mesh. It takes the whole slab, without spin, in a cell 24 Å high, with a shifted 2×2 mesh, and the free adsorbate in a box. The slab has Fermi–Dirac smearing of 0.1 eV.", "the functionals": "Plane-wave PAW DFT, with a dipole correction and Gaussian smearing of 0.2 eV, extrapolated to none. r²SCAN+rVV10 relaxed the slabs at a cutoff of 570 eV with a Γ-centred 3×3 mesh. rev-vdW-DF2 and vdW-DF2 each relaxed the lowest structure and its references again, with no search of its own (so a looser form may be lower in it) and with the slab scaled to its own lattice, at 510 eV (570 for vdW-DF2). The free adsorbate is in a box, at Γ with 0.01 eV of smearing. The DFT code's cutoffs are the middle of a smooth edge, and its single points have its search for lower electronic states. The slab's runs have no spin, and that with the adsorbate was tested for a magnetic state."}, "known_errors": {"beyond DFT": "This sort of face and adsorbate is unchecked against measurements. Against 16 measured energies of NH₃ and small organic molecules on Cu, Ag, Au and Pt, RPA erred by 0.12 eV (18%) on average, and missed our marks for changes between like cases; r²SCAN+rVV10 erred by 0.22 eV (31%) in the same cases. In tests of convergence alone, a finer mesh or a higher response cutoff moved the RPA by 0.01 eV (1%) on average.", "the functionals": "This sort of face wasn't checked against measurements. On others r²SCAN+rVV10 mostly bound small adsorbates too strongly, with mean errors of 23% for atoms, radicals and CO on bare metals, 31% for other molecules there and 41% on bare conducting compounds. Against the RPA on its own structures, on Cu, Ru, Mo and TiN, r²SCAN+rVV10 bound molecules more strongly by 0.42 eV on average (44%, in 38 cases), and atoms and radicals by 0.45 eV (12%, in 17). rev-vdW-DF2 did so by 21% and 13%. In 70 random cases, two searches that were at least as thorough as this one differed by over 0.05 eV in five (by up to 1.2 eV, or about 50%), and in a sixth only one of them found a minimum with the molecule whole. So a lower structure is missed in a few per cent or more. In 25 cases, 1.3 to 2 times the area moved the energy by 0.02 eV on average (1%), and 0.19 at most. On ten metallic faces two more held layers moved CO's and O's energies by 0.06 eV on average (2%), and by 0.13 at most."}, "notes": ["In r²SCAN+rVV10 the search also met a lower product of a reaction, so the whole adsorbate is at best metastable."], "doubts": ["Some of these results are doubtful; see the notes after them."], "adsorption_energy_eV": {"RPA": -1.55, "r²SCAN+rVV10": -1.64, "rev-vdW-DF2": -1.33}, "agreement": "All the methods agree on the sign.", "structure": {"about": "In Å, from the slab's nearest atom, with z along the outward normal.", "cell_ang": [[10.951, 0.0, 0.0], [-3.65, 10.325, 0.0], [0.0, 0.0, 29.0]], "adsorbate": ["Ti -0.23 1.24 1.62", "Cl -1.11 2.70 3.02", "Cl -2.60 0.22 0.93", "Cl 0.14 -0.45 2.98", "Cl 1.97 1.99 1.30"], "nearest_atoms_of_the_slab": ["O 0.00 0.00 0.00", "O -0.89 2.48 0.03", "W -2.52 1.69 -1.22", "W -1.57 -0.92 -1.19", "W 3.00 1.69 -1.17", "O 4.51 2.56 -0.05", "W -4.22 -1.00 -1.24", "W 0.38 1.61 -1.32", "O -5.61 -0.06 -0.09", "W 2.11 4.32 -1.29", "W -5.12 1.60 -1.23", "O -4.69 -2.65 -0.07", "O 3.54 5.11 -0.08", "O 0.81 -2.63 -0.07"]}, "notes_on_the_results": {"doubts": ["It counts as whole, but has 1 Ti–Cl bond stretched by over 18%, and so has gone part of the way to a reaction."]}, "run_times": ["the RPA on PBEsol's orbitals, in the DFT code (77 atoms): 296 s on one H100.", "the RPA on PBEsol's orbitals, in the DFT code (72 atoms): 241 s on one H200.", "the RPA on PBEsol's orbitals, for the free adsorbate, in the DFT code (5 atoms): 21 s on one H200."]}